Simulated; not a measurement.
{"property": "migration barrier of a dopant or an impurity", "host": "InP", "host_structure": "zinc-blende", "guest": "Ru", "defect": "interstitial Ru", "charge": 0, "unpaired_electrons": 2, "choice_of_charge": "A rough first look in r²SCAN tried the charges +4, +3, +2, +1 and 0. This one was taken as the lowest of those over part of the gap. It needn't be the stable one at a given Fermi level.", "definition": "The highest point of the lowest path that was found on which the guest can travel without end in at least one direction, counted from the defect's lowest form (a form is a relaxed local minimum), at a fixed charge and spin. As for diffusion in equilibrium, the path needn't pass through that form, though a guest that starts there has to get out of it first. The guest may take a host atom's site while that atom stays beside it (within 3.3 Å for the lowest form, unless the path has a lower one, and about 4.7 Å on the way, or 0.3 Å more in the larger cell). It leaves out the energy to form the defect, and any trapping at others.", "method": "Plane-wave PAW DFT in our DFT code, on the host's r²SCAN lattice, with the supercell fixed and all atoms free. Forms were relaxed from many starts and joined by climbing-image elastic bands, in r²SCAN at 420 eV, in 64 sites with 2×2×2 k-points. The search then went on from its low forms and hops in 216 sites with one mean-value k-point. In all it took 153 relaxations and 103 bands in r²SCAN. r²SCAN's barrier is from single points on the deciding structures, at 520 eV with 2×2×2 k-points. HSE06's adds to each of those the change from r²SCAN to HSE06 in the 64-site cell, where both relaxed the forms and the bands. HSE06 had no search of its own. The number of unpaired electrons was held, and a path on which it changes could be lower. There is no zero-point, thermal, spin–orbit or added dispersion term.", "known_errors": "Against measured barriers of interstitials, r²SCAN missed 13 in covalent semiconductors, mostly silicon, by 0.11 eV on average (at worst 0.75 too low); 5 of H, Li and He in TiO₂, SnO₂ and In₂O₃ by 0.42 eV on average (at worst 1.15 too low); and 10 loosely measured ones, most in nitrides, by 0.43 eV on average (at worst 1.15 too low). HSE06 did about as well. None was of a halogen or in HfO₂, ZrO₂ or Al₂O₃, and a measured barrier can include trapping or be along a harder direction. The search can miss a lower form or path. A second one, with other random starts and twice the effort, moved 3 of 97 barriers by over 0.1 eV. VASP, on the same structures, came within 0.02 eV of 18 r²SCAN barriers of closed-shell defects in hosts with a gap, on average, and 0.11 at worst.", "migration_barrier_eV": {"r2SCAN": 0.5, "HSE06": 0.49}, "r2SCAN_barrier_is_for_travel": "in all three dimensions", "directions": {"about": "These are r²SCAN's as relaxed, and those by extent count from form A. Directions and planes are in the conventional cell, and stand for their equivalents, which together may span more dimensions than one path does. All but the lowest had a lighter search, and so are upper bounds.", "r2SCAN_barriers_by_extent_of_travel_eV": {"in all three dimensions": 0.51}}, "path": {"about": "Structures and energies here are r²SCAN's as relaxed, before the final single points, and energies count from form A. A letter stands for all of a form's copies by symmetry, and a hop may be taken either way. Up to five of the lowest forms are listed, with those on the path. Other atoms than those named may lie well off their sites.", "forms": {"A": {"r2SCAN_energy_eV": 0.0, "is": "Ru between the sites. Nearest to the guest are 3 P at 2.40 to 2.43 Å and 3 In at 2.71 to 2.72 Å."}, "B": {"r2SCAN_energy_eV": 0.06, "is": "Ru between the sites. Nearest to the guest are 1 P at 2.22 Å, 2 In at 2.66 to 2.68 Å and 2 P at 2.69 to 2.71 Å."}, "C": {"r2SCAN_energy_eV": 0.29, "is": "Ru between the sites. Nearest to the guest are 1 In at 2.52 Å, 3 P at 2.57 to 2.58 Å and 3 In at 2.84 to 2.85 Å."}, "D": {"r2SCAN_energy_eV": 0.29, "is": "Ru between the sites. Nearest to the guest are 4 In at 2.69 to 2.74 Å and 6 P at 2.84 to 3.02 Å."}}, "hops": [{"hop": 1, "between": ["A", "D"], "largest_moves": "Ru by 1.8 Å", "r2SCAN_energies_along_it_eV": [0.0, 0.18, 0.25, 0.51, 0.34, 0.29, 0.29], "is_the_highest": true, "its_moments_or_occupations_change_on_the_way": true}, {"hop": 2, "between": ["A", "A"], "largest_moves": "Ru by 1.2 Å", "r2SCAN_energies_along_it_eV": [0.0, 0.04, 0.05, 0.04, 0.0]}], "a_sequence_of_hops_that_repeats": [1, 1, 2], "at_the_highest_saddle": "Nearest to the guest are 2 P at 2.35 Å, 1 In at 2.49 Å and 2 In at 2.87 Å."}, "other_spins_with_energies_over_this_lowest_form": [{"unpaired_electrons": 0, "is_a_closed_shell": true, "lowest_form_eV": {"r2SCAN_in_the_smaller_cell": 0.33}, "top_of_its_path_eV": {"r2SCAN_in_the_smaller_cell": 0.9}}], "r2SCAN_as_relaxed_by_sites_in_the_supercell_eV": {"64": 0.5, "216": 0.51, "64, for the larger cell's form and saddle": 0.5}, "structures": {"about": "The cells are the host's r²SCAN ones. The atoms are those within 4.5 Å of the guest, in Å from it, as r²SCAN relaxed them. The saddle needn't lie beside the lowest form.", "space_group": "F-43m (216)", "conventional_cell_ang": [[5.907, 0.0, 0.0], [0.0, 5.907, 0.0], [0.0, 0.0, 5.907]], "supercell_ang": [[0.0, -17.722, 0.0], [-17.722, 0.0, 0.0], [0.0, 0.0, -17.722]], "lowest_form": ["Ru 0.00 0.00 0.00", "P -1.00 1.94 -1.00", "P 1.96 -1.02 -1.00", "P -1.00 -1.02 1.96", "In 0.37 0.35 -2.66", "In -2.66 0.35 0.38", "In 0.37 -2.67 0.37", "P 1.94 1.92 1.94", "In 0.46 3.41 0.47", "In 3.44 0.44 0.46", "In 0.46 0.44 3.44", "P -4.09 -1.12 -1.10", "P -1.10 -1.12 -4.09", "P -1.10 -4.10 -1.10", "In -2.53 -2.55 -2.53"], "highest_saddle": ["Ru 0.00 0.00 0.00", "P 2.24 -0.02 -0.73", "P -0.73 -0.02 2.24", "In 1.03 -2.01 1.03", "In -2.31 1.48 0.83", "In 0.83 1.48 -2.31", "P -0.69 2.85 -0.69", "P -0.65 -3.06 -0.65", "In -2.04 -1.41 -2.04", "P -0.67 -0.03 -3.71", "P -3.71 -0.04 -0.68", "In 3.72 1.42 0.76", "In 0.76 1.42 3.72", "P 2.27 2.89 2.27", "In 0.78 4.34 0.78"]}, "warnings_in_any_run_including_those_set_aside": {"cutoff_below_recommended": "The cutoff of 420 eV is below the recommended 500 eV.", "changed_orbitals": "An atom's p, d or f electrons moved to other orbitals or atoms between two SCF runs.", "neb_electronic_states": "The barrier may be based on energies from two different electronic states.", "neb_end_point": "The last end point is at least 0.004 eV higher than another geometry on the same side of the energy maximum, so the barrier from this end point is underestimated.", "lost_moment": "An atom or the cell lost its initial magnetic moment.", "barrier_in_doubt": "The path is highest at an end point, so it has no barrier, to the accuracy of force_tolerance."}, "run_times": ["a first look at one charge, with several r²SCAN relaxations side by side, in our DFT code (65 atoms): 1,123 s on 16 vCPUs (AMD EPYC).", "a stretch of the search, which is many r²SCAN relaxations and elastic bands, in our DFT code, 16 runs (65 atoms): 1,782 to 7,166 s each on 16 vCPUs (AMD EPYC).", "r²SCAN single point, in our DFT code, 6 runs (65 atoms): 37 to 95 s each on 16 vCPUs (AMD EPYC).", "a stretch of the search, which is many r²SCAN relaxations and elastic bands, in our DFT code (217 atoms): 7,492 s on 32 vCPUs (Intel Xeon).", "r²SCAN single point, at the higher cutoff and on the finer mesh, in our DFT code, 3 runs (217 atoms): 439 to 571 s each on 32 vCPUs (AMD EPYC).", "relaxations in r²SCAN and then in HSE06, in our DFT code, 2 runs (65 atoms): 798 to 829 s each on 16 vCPUs (AMD EPYC).", "elastic bands in r²SCAN and then in HSE06, with their ends' relaxations, in our DFT code, 2 runs (65 atoms): 1,229 to 1,670 s each on 32 vCPUs (AMD EPYC).", "HSE06 single point, in our DFT code (65 atoms): 466 s on 16 vCPUs (AMD EPYC)."]}